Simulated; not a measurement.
{"film": "amorphous Ga₂O₃", "defect": "an oxygen vacancy", "method": "Plane-wave PAW DFT in VASP 6.6.1, with the potentials In_d, Ga_d_GW, Zn, O and H, at 450 eV, in a periodic amorphous cell of about 72 metal atoms, made self-consistent at the one k-point (¼, ¼, ¼). Each run begins with a rough one in PBEsol, which in a charged cell gives a BRMIX warning, as it starts from neutral atoms. Every run is a single point at a structure that r²SCAN relaxed in our DFT code, in a cell that a learned potential had quenched. A defect's structure is a minimum from a search about one site. It needn't be the lowest there, nor its charge the stable one. The cell has one defect for about 100 O, and a uniform background cancels any charge. Its O are matched to the perfect film's by the least movement, which also names any vacant site, and a distance from the defect is from the nearest of that site and its H. r²SCAN and LAK are meta-GGAs, and HSE06 is a screened hybrid. A hyperfine coupling, as ESR or ENDOR sees it, is between the cell's one unpaired electron and a nucleus, with the atoms at rest, scalar relativity and no spin–orbit coupling. It has an isotropic (Fermi contact) part and a dipolar one, and its principal values include both. The core's polarisation is included for O, and left out for the metals. The nuclear g-factors are 5.586 for ¹H, −0.758 for ¹⁷O, 1.231 for ¹¹⁵In, 1.344 for ⁶⁹Ga and 0.350 for ⁶⁷Zn, from PySCF's table. An atom's spin is that within its own sphere, so the atoms' spins add up to less than one, and H's small sphere holds only about 37% of a neutral H atom's. The spread is the share of the atoms over which the spin lies, by the participation ratio of their spins' sizes. The pattern's standard deviation is that in field of all the ESR lines together, resolved splittings included, from the couplings of all the cell's In, Ga and H, taken as those isotopes, over all directions, at a g of 2 and in a much greater field. It isn't one line's width, and where one nucleus gives most of it, ESR may see separate lines. In, Ga and Zn count as bonded to O within 2.65, 2.35 and 2.5 Å, and to H within 2.45, 2.2 and 2.25, and H to O within 1.3.", "film's_making": "The film is modelled by 8 cubic, periodic and stoichiometric cells of 180 atoms, with no surface and no hydrogen of their own. A learned potential cooled each from a melt, at 10 K/ps from 1,900 to 700 K, at no pressure. r²SCAN relaxed the cells to zero pressure, though a cube keeps a shear stress of about 1 GPa, and aged them: it put a vacancy (neutral, and +2) or a proton at each O, or a hydride beside each metal atom, relaxed, undid that and relaxed again, and kept any form that was over 0.04 eV lower with no O–O or metal–metal bond. A wider search can still find lower ones. A sputtered or ALD film isn't made so, and its structure may differ.", "known_errors": "Such a form is almost never the stable one, and many sites have none. Of about 2,100, 99% lay over the mean of the two neighbouring charges in HSE06, and a neutral H atom by 1.7 to 3.2 eV. In eight small radicals in r²SCAN, each element's largest principal values were on average within 3% of those of PySCF with all electrons. In another, whose spin lies in a p orbital of O, r²SCAN's isotropic part there was 50% too large, and HSE06's 4%. At a Zn with spin in its d shell, the core's term that is left out can exceed the isotropic coupling. In six defects' cells in r²SCAN, four k-points moved the largest isotropic coupling by at most 3%, though in three the gap closed, so a larger cell, which wasn't tried, might not hold the electron so. LAK's and HSE06's values are at r²SCAN's structure, and would differ at their own. No second code has repeated a film.", "lab_check": "Against the largest principal values at ten nuclei, of interstitial Zn in ZnSe, H in CaF₂, muonium in MgO and the radicals ZnH, GaO and InO, HSE06's median miss was 5%, with eight within 30%, which passes our bars of 15% and three quarters. r²SCAN's was 5%, and LAK's 6%. But the only Ga and In among them, in GaO and InO, were 46 and 68% too small in HSE06, 30 and 44% in r²SCAN, and 10 and 12% in LAK. We found no measured coupling of a vacancy, or in a film.", "series": "Hyperfine couplings: oxygen vacancies in amorphous Ga₂O₃", "cell": {"name": "cell 1, site 80", "atoms_with_no_defect": "Ga72 O108", "side_Å": 12.95, "film's_density_g/cm³": 5.26}, "charge": "+1", "metals_about_the_vacant_site_in_the_perfect_film": "Ga3", "atoms_within_4_Å_of_the_defect_or_described_below,_by_their_numbers_in_this_cell,_xyz_in_Å": "the vacant site: 0.00 0.00 0.00; Ga 18: 0.96 0.48 -1.47; Ga 57: -2.09 0.21 -0.13; O 101: -1.95 -0.01 1.65; O 117: -1.90 -0.71 -1.67; O 163: 2.63 -0.87 0.35; Ga 13: -0.71 0.91 2.72; O 162: -2.07 2.04 -0.58; O 167: 0.79 -0.88 -2.73; O 110: -1.41 -2.49 0.81; O 151: 0.12 1.98 -2.33; O 103: 1.12 1.25 2.57; Ga 5: 2.50 0.14 1.92; O 119: 0.26 -1.30 2.88; Ga 70: -0.78 -1.74 -2.66; Ga 45: 0.14 -2.78 1.82; O 81: 2.72 0.67 -1.93; O 152: -1.27 2.67 2.17; O 146: 1.38 -3.36 0.62; Ga 64: -1.71 2.20 -2.45; Ga 12: -2.78 -1.74 2.06; O 164: -3.92 0.11 -0.47; Ga 65: 3.11 -2.65 0.55; Ga 42: 3.75 1.61 -3.32; Ga 27: -3.77 -0.22 -2.41", "about_this_form": ["A wider search in r²SCAN has since found a lower form at this site and charge."], "electrons": "one more than O²⁻, OH⁻, H⁻ and H₂ need", "spin's_spread": {"r²SCAN": 0.02, "LAK": 0.021, "HSE06": 0.018}, "atom_with_the_most_spin_in_its_sphere": {"r²SCAN": "Ga 18", "LAK": "Ga 18", "HSE06": "Ga 18"}, "nuclei,_which_are_any_H_and_the_atoms_with_the_most_spin_or_contact_density": [{"nucleus": "⁶⁹Ga of atom 18", "neighbours": "O at 1.83, 1.86 and 1.91 Å; nearest metal Ga at 3.06 Å", "from_the_defect_Å": 1.82, "in_the_perfect_film": "O at 1.81, 1.83, 1.85 and 1.87 Å; nearest metal Ga at 3.08 Å", "moved_from_there_Å": 0.05, "spin_in_s,_p_and_d": {"r²SCAN": "0.173 0.140 -0.002", "LAK": "0.175 0.135 -0.004", "HSE06": "0.178 0.140 0.001"}, "isotropic_coupling_MHz": {"r²SCAN": 3384, "LAK": 3475, "HSE06": 3434}, "principal_values_MHz": {"r²SCAN": [3300, 3302, 3551], "LAK": [3387, 3390, 3648], "HSE06": [3347, 3349, 3604]}}, {"nucleus": "¹⁷O of atom 151", "neighbours_(and_how_many_O_each_metal_has)": "Ga at 1.85 Å (4 O), Ga at 1.89 Å (5 O), Ga at 1.91 Å (3 O)", "from_the_defect_Å": 3.06, "in_the_perfect_film": "Ga at 1.87 Å (4 O), Ga at 1.87 Å (4 O), Ga at 1.89 Å (5 O)", "moved_from_there_Å": 0.11, "spin_in_s,_p_and_d": {"r²SCAN": "0.007 0.068 0.000", "LAK": "0.007 0.071 0.000", "HSE06": "0.008 0.065 0.000"}, "isotropic_coupling_MHz": {"r²SCAN": -65.4, "LAK": -67.4, "HSE06": -65.0}, "principal_values_MHz": {"r²SCAN": [-51.5, -51.7, -93.2], "LAK": [-53.7, -54.0, -94.5], "HSE06": [-51.5, -51.7, -91.9]}}, {"nucleus": "¹⁷O of atom 167", "neighbours_(and_how_many_O_each_metal_has)": "Ga at 1.79 Å (4 O), Ga at 1.86 Å (3 O), Ga at 1.89 Å (4 O)", "from_the_defect_Å": 2.98, "in_the_perfect_film": "Ga at 1.80 Å (4 O), Ga at 1.85 Å (4 O), Ga at 1.88 Å (4 O)", "moved_from_there_Å": 0.02, "spin_in_s,_p_and_d": {"r²SCAN": "0.005 0.037 0.000", "LAK": "0.005 0.039 0.000", "HSE06": "0.005 0.036 0.000"}, "isotropic_coupling_MHz": {"r²SCAN": -43.2, "LAK": -44.3, "HSE06": -43.7}, "principal_values_MHz": {"r²SCAN": [-35.0, -35.5, -59.0], "LAK": [-36.2, -36.6, -59.9], "HSE06": [-35.7, -36.2, -59.4]}}, {"nucleus": "⁶⁹Ga of atom 57", "neighbours": "O at 1.80, 1.80, 1.87 and 1.88 Å; nearest metal Ga at 2.86 Å", "from_the_defect_Å": 2.11, "in_the_perfect_film": "O at 1.86, 1.86, 1.95, 1.95 and 1.99 Å; nearest metal Ga at 2.93 Å", "moved_from_there_Å": 0.2, "spin_in_s,_p_and_d": {"r²SCAN": "0.001 0.003 0.005", "LAK": "-0.001 0.001 0.006", "HSE06": "0.001 0.004 0.006"}, "isotropic_coupling_MHz": {"r²SCAN": 11.9, "LAK": -6.9, "HSE06": 5.7}, "principal_values_MHz": {"r²SCAN": [5.6, 7.6, 22.6], "LAK": [3.5, -11.0, -13.1], "HSE06": [-0.7, 1.1, 16.8]}}, {"nucleus": "⁶⁹Ga of atom 65", "neighbours": "O at 1.85, 1.85, 1.87 and 1.88 Å; nearest metal Ga at 3.09 Å", "from_the_defect_Å": 4.12, "in_the_perfect_film": "O at 1.85, 1.85, 1.87 and 1.87 Å; nearest metal Ga at 2.89 Å", "moved_from_there_Å": 0.16, "spin_in_s,_p_and_d": {"r²SCAN": "0.002 0.002 0.001", "LAK": "0.002 0.002 0.001", "HSE06": "0.002 0.002 0.000"}, "isotropic_coupling_MHz": {"r²SCAN": 39.7, "LAK": 36.8, "HSE06": 33.7}, "principal_values_MHz": {"r²SCAN": [38.0, 38.5, 42.7], "LAK": [34.8, 35.3, 40.2], "HSE06": [32.1, 32.6, 36.3]}}, {"nucleus": "⁶⁹Ga of atom 42", "neighbours": "O at 1.85, 1.88, 1.91, 1.97 and 2.02 Å; nearest metal Ga at 2.84 Å", "from_the_defect_Å": 5.26, "in_the_perfect_film": "O at 1.84, 1.88, 1.92, 1.99 and 2.06 Å; nearest metal Ga at 2.88 Å", "moved_from_there_Å": 0.05, "spin_in_s,_p_and_d": {"r²SCAN": "0.001 0.002 0.001", "LAK": "0.001 0.002 0.001", "HSE06": "0.001 0.002 0.001"}, "isotropic_coupling_MHz": {"r²SCAN": 28.5, "LAK": 25.2, "HSE06": 25.8}, "principal_values_MHz": {"r²SCAN": [26.9, 27.0, 31.6], "LAK": [23.5, 23.6, 28.5], "HSE06": [24.3, 24.3, 28.9]}}, {"nucleus": "⁶⁹Ga of atom 27", "neighbours": "O at 1.89, 1.91, 1.92, 1.97 and 2.07 Å; nearest metal Ga at 2.86 Å", "from_the_defect_Å": 4.48, "in_the_perfect_film": "O at 1.90, 1.93, 1.94, 1.94 and 1.97 Å; nearest metal Ga at 2.94 Å", "moved_from_there_Å": 0.05, "spin_in_s,_p_and_d": {"r²SCAN": "0.001 0.001 0.000", "LAK": "0.001 0.001 0.000", "HSE06": "0.001 0.001 0.000"}, "isotropic_coupling_MHz": {"r²SCAN": 25.3, "LAK": 22.2, "HSE06": 20.8}, "principal_values_MHz": {"r²SCAN": [24.4, 24.5, 27.1], "LAK": [21.2, 21.3, 24.2], "HSE06": [19.9, 20.0, 22.4]}}], "ESR_pattern's_standard_deviation_mT": {"whole": {"r²SCAN": 135.3, "LAK": 138.9, "HSE06": 137.2}, "without_the_nucleus_that_adds_most": {"r²SCAN": 2.6, "LAK": 2.4, "HSE06": 2.3}}, "run_times": ["r²SCAN single point with spin, and hyperfine couplings, in VASP (179 atoms): 1,963 s on 16 vCPUs (AMD EPYC).", "LAK single point with spin, and hyperfine couplings, in VASP (179 atoms): 2,325 s on 16 vCPUs (AMD EPYC).", "HSE06 single point with spin, and hyperfine couplings, in VASP (179 atoms): 3,683 s on 32 vCPUs (Intel Xeon)."]}